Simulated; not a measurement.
{"material": "amorphous AlTaO₄ on GaAs", "family": "amorphous insulators on silicon, germanium and other cubic channels", "design": {"channel": "GaAs", "host": "Al", "guest": "Ta", "share": 0.5, "nitrogen": 0}, "what": "one periodic stack of amorphous AlTaO₄ and GaAs(001), with two interfaces", "formula": "Al23Ga48Ta23As40O104", "method": "A stack is periodic, with two abrupt interfaces on GaAs(001), and has no native oxide, interlayer, hydrogen or fixed charge. Both of the channel's faces end in Ga. The insulator has just enough extra anions to take the electrons of the faces' cut bonds. The insulator was melted and quenched between the faces by the learned potential PET-MAD, with every mass set to 25 u, under restraints that keep the channel whole, its back bonds free of anions, the anions apart and the film unpolarised. Then r²SCAN relaxed it for up to about eight steps at one k-point, with the channel's inner planes held, and lined up the two sides by the potentials at their atoms. The insulator's edges are medians over 6 cells of the glass alone, which PET-MAD quenched and r²SCAN relaxed. They are from PBE0 with 1/ε∞ of exact exchange, in one snapshot of PET-MAD's zero-point and 300 K vibrations. The channel's edges are HSE06's at r²SCAN's lattice, with the valence edge raised as spin–orbit coupling raises r²SCAN's. The code is our DFT code, but for the channel's lattice and spin–orbit shift and the glass's ε∞, which are VASP's.", "check_against_measurements": {"summary": "This method failed its check, against internal photoemission from one group on 12 channels and photoemission from seven groups on silicon. Between channels, a change in the insulator's conduction edge over the channel's valence edge was 0.68 eV off (root mean square), where 0.5 was allowed and predicting no change gives 0.70. A change of insulator was 0.69 eV off for electrons, against 0.64, and 0.87 for holes, against 0.92. Without silica, both were about twice as far off as predicting no change. Against internal photoemission, the conduction edges of insulators other than silica lay 0.5 eV too low on silicon, on average, and 0.5 eV too high on germanium. Barriers for holes were 0.7 eV too high on average, and Al₂O₃'s and HfO₂'s on silicon 0.9 to 2.3 eV too high. Nine of the alloy channels weren't compared, SiGe among them. The channel's gap, which the barrier for electrons subtracts, is unchecked, as are the density, the permittivity and the bonds.", "properties": {}}, "caveats": ["The potential feels no long-range field, and it sets where the ions near the interface end up, and so the interface's dipole. Melting eight pairs again in r²SCAN moved their mean barriers by up to 0.7 eV, and the standard errors leave that out.", "A stack has a gap if r²SCAN gives it over 0.3 eV at its one k-point. The others are averaged in, and the mean is unsound if they are the majority.", "By our own rule, a cell is partly crystallised if its cations' strongest Bragg peak is over half a perfect crystal's. Glassy ones have 0.15 to 0.4 of it, and some lie between.", "The hybrid's gaps of these glasses can miss those of real films by about 2 eV either way. Silica's is 9.9 eV against a measured 8.9 (Afanas'ev and Stesmans, 2000)."], "against_photoemission": "This very pair wasn't compared. In the check's Al₂O₃ on GaAs, the insulator's conduction edge over the channel's valence edge is 0.12 eV below one group's measured value, and the barrier for holes is 1.19 eV above what follows from that group's gap of the insulator. In the check's AlLaO₃ on GaAs, the insulator's conduction edge over the channel's valence edge is 0.48 eV above one group's measured value, and the barrier for holes is 0.13 eV below what follows from that group's gap of the insulator. This design may miss by another amount.", "this_stack": {"electron_barrier_ev": 0.776, "hole_barrier_ev": 4.354, "r2scan_gap_at_one_k_point_ev": 1.281}, "mean_of_all_stacks": {"electron_barrier_ev": 1.61, "hole_barrier_ev": 3.52, "percent_with_a_gap": 100.0}, "partly_crystallised": false, "strongest_bragg_peak_of_the_cations": 0.187, "mean_atom_of_the_channel_faces": {"bonds_to_insulator_anions": 2.188, "bonds_to_insulator_cations": 0.125, "bonds_along_the_face": 0.0, "share_with_under_four_bonds": 0.0}, "largest_force_left_ev_angstrom": 0.113, "quench_ps": 13.8, "structure_from_learned_potential": {"lattice_angstrom": [[11.336, 0.0, 0.0], [0.0, 11.336, 0.0], [0.0, 0.0, 33.704]], "sites_fractional": [["Ga", 0.9506, 0.9556, 0.4223], ["Ga", 0.2753, 0.2649, 0.4223], ["Ga", 0.0304, 0.5207, 0.4189], ["Ga", 0.2218, 0.731, 0.438], ["Ga", 0.5165, 0.0181, 0.4156], ["Ga", 0.7144, 0.2428, 0.4147], ["Ga", 0.4504, 0.4877, 0.4196], ["Ga", 0.7675, 0.7259, 0.42], ["As", 0.1315, 0.3713, 0.3797], ["As", 0.3783, 0.1302, 0.3762], ["As", 0.121, 0.871, 0.3859], ["As", 0.353, 0.6358, 0.3807], ["As", 0.6122, 0.3906, 0.3777], ["As", 0.8655, 0.1207, 0.3813], ["As", 0.6288, 0.8625, 0.3814], ["As", 0.8886, 0.6213, 0.3741], ["Ga", 0.9999, 0.249, 0.3386], ["Ga", 0.2473, 0.999, 0.3389], ["Ga", 0.0067, 0.7553, 0.3363], ["Ga", 0.2466, 0.5005, 0.3368], ["Ga", 0.5006, 0.2535, 0.335], ["Ga", 0.7454, 0.9939, 0.3372], ["Ga", 0.4947, 0.7477, 0.3387], ["Ga", 0.7515, 0.501, 0.3358], ["As", 0.125, 0.125, 0.2943], ["As", 0.375, 0.375, 0.2943], ["As", 0.125, 0.625, 0.2943], ["As", 0.375, 0.875, 0.2943], ["As", 0.625, 0.125, 0.2943], ["As", 0.875, 0.375, 0.2943], ["As", 0.625, 0.625, 0.2943], ["As", 0.875, 0.875, 0.2943], ["Ga", 0.0, 0.0, 0.2523], ["Ga", 0.25, 0.25, 0.2523], ["Ga", 0.0, 0.5, 0.2523], ["Ga", 0.25, 0.75, 0.2523], ["Ga", 0.5, 0.0, 0.2523], ["Ga", 0.75, 0.25, 0.2523], ["Ga", 0.5, 0.5, 0.2523], ["Ga", 0.75, 0.75, 0.2523], ["As", 0.125, 0.375, 0.2102], ["As", 0.375, 0.125, 0.2102], ["As", 0.125, 0.875, 0.2102], ["As", 0.375, 0.625, 0.2102], ["As", 0.625, 0.375, 0.2102], ["As", 0.875, 0.125, 0.2102], ["As", 0.625, 0.875, 0.2102], ["As", 0.875, 0.625, 0.2102], ["Ga", 0.0, 0.25, 0.1682], ["Ga", 0.25, 0.0, 0.1682], ["Ga", 0.0, 0.75, 0.1682], ["Ga", 0.25, 0.5, 0.1682], ["Ga", 0.5, 0.25, 0.1682], ["Ga", 0.75, 0.0, 0.1682], ["Ga", 0.5, 0.75, 0.1682], ["Ga", 0.75, 0.5, 0.1682], ["As", 0.125, 0.125, 0.1261], ["As", 0.375, 0.375, 0.1261], ["As", 0.125, 0.625, 0.1261], ["As", 0.375, 0.875, 0.1261], ["As", 0.625, 0.125, 0.1261], ["As", 0.875, 0.375, 0.1261], ["As", 0.625, 0.625, 0.1261], ["As", 0.875, 0.875, 0.1261], ["Ga", 0.0032, 0.9977, 0.0845], ["Ga", 0.2508, 0.2505, 0.0833], ["Ga", 0.997, 0.5055, 0.0843], ["Ga", 0.2501, 0.7525, 0.0829], ["Ga", 0.4964, 0.0032, 0.0836], ["Ga", 0.7414, 0.258, 0.0865], ["Ga", 0.5026, 0.5011, 0.0838], ["Ga", 0.7483, 0.7539, 0.0815], ["As", 0.1323, 0.3847, 0.0431], ["As", 0.3743, 0.1274, 0.0382], ["As", 0.1159, 0.8702, 0.0393], ["As", 0.3926, 0.6424, 0.0438], ["As", 0.6131, 0.3641, 0.0426], ["As", 0.8757, 0.1353, 0.0488], ["As", 0.6159, 0.8857, 0.0396], ["As", 0.8817, 0.6313, 0.0401], ["Ga", 0.9757, 0.2809, 0.0098], ["Ga", 0.2531, 0.9873, 0.9996], ["Ga", 0.0305, 0.7224, 0.9878], ["Ga", 0.2661, 0.5151, 0.0057], ["Ga", 0.5063, 0.2163, 0.9868], ["Ga", 0.7364, 0.0377, 0.0068], ["Ga", 0.4942, 0.7754, 0.9862], ["Ga", 0.7531, 0.4882, 0.0079], ["O", 0.1156, 0.8106, 0.9485], ["O", 0.5774, 0.2712, 0.6891], ["O", 0.6485, 0.9794, 0.8254], ["Al", 0.6264, 0.8853, 0.656], ["Al", 0.7407, 0.9653, 0.7315], ["O", 0.3794, 0.3665, 0.4436], ["Al", 0.1772, 0.1105, 0.8495], ["Al", 0.551, 0.3873, 0.6577], ["O", 0.1901, 0.9398, 0.6422], ["Al", 0.7785, 0.866, 0.4968], ["O", 0.2677, 0.6597, 0.6498], ["Ta", 0.7892, 0.4641, 0.4831], ["O", 0.022, 0.8308, 0.7697], ["O", 0.0051, 0.0171, 0.4685], ["Al", 0.9282, 0.0953, 0.7171], ["Ta", 0.7241, 0.2374, 0.6039], ["O", 0.7612, 0.0229, 0.4967], ["O", 0.1686, 0.2272, 0.8141], ["Ta", 0.5109, 0.0018, 0.5777], ["O", 0.4258, 0.8952, 0.5392], ["O", 0.6505, 0.507, 0.5196], ["O", 0.1699, 0.6252, 0.9808], ["O", 0.3113, 0.0921, 0.8754], ["Al", 0.9136, 0.3418, 0.9355], ["O", 0.4139, 0.7589, 0.8082], ["O", 0.1737, 0.3355, 0.9229], ["O", 0.3546, 0.8748, 0.9686], ["O", 0.8757, 0.3972, 0.9826], ["Ta", 0.2808, 0.8799, 0.7948], ["Ta", 0.0376, 0.6556, 0.8008], ["Ta", 0.785, 0.8299, 0.9396], ["O", 0.6383, 0.5414, 0.971], ["O", 0.9087, 0.2884, 0.5985], ["O", 0.6908, 0.0964, 0.9015], ["Al", 0.7369, 0.7228, 0.7897], ["Ta", 0.1264, 0.7792, 0.6277], ["O", 0.7812, 0.5636, 0.658], ["O", 0.7277, 0.306, 0.4696], ["O", 0.3725, 0.4415, 0.9717], ["O", 0.7946, 0.887, 0.8871], ["O", 0.0693, 0.553, 0.8419], ["O", 0.7832, 0.2022, 0.8409], ["Ta", 0.5688, 0.6402, 0.503], ["O", 0.7366, 0.6117, 0.4593], ["Ta", 0.6808, 0.631, 0.7011], ["Al", 0.5966, 0.5565, 0.8424], ["O", 0.0121, 0.2385, 0.5183], ["O", 0.9456, 0.3387, 0.808], ["O", 0.2441, 0.4855, 0.7832], ["O", 0.2241, 0.8135, 0.5773], ["O", 0.6445, 0.7878, 0.4988], ["O", 0.6487, 0.3745, 0.617], ["O", 0.3507, 0.2835, 0.7635], ["Ta", 0.8408, 0.3519, 0.851], ["O", 0.4807, 0.5309, 0.8078], ["O", 0.7593, 0.8391, 0.6329], ["O", 0.8794, 0.4475, 0.5286], ["Al", 0.1049, 0.4615, 0.7257], ["Ta", 0.5057, 0.4985, 0.9429], ["O", 0.4611, 0.0955, 0.9461], ["Al", 0.2783, 0.3408, 0.8036], ["Ta", 0.8283, 0.907, 0.5872], ["Al", 0.6797, 0.162, 0.6914], ["O", 0.6716, 0.9439, 0.5683], ["O", 0.5503, 0.3216, 0.9421], ["Ta", 0.7705, 0.0341, 0.8572], ["O", 0.4054, 0.431, 0.6436], ["Al", 0.3499, 0.9422, 0.4945], ["O", 0.8454, 0.8463, 0.4485], ["O", 0.1194, 0.1312, 0.6116], ["O", 0.2477, 0.033, 0.5196], ["O", 0.1085, 0.3153, 0.7417], ["O", 0.8271, 0.9556, 0.9703], ["Al", 0.1648, 0.089, 0.6612], ["Ta", 0.1942, 0.0017, 0.5795], ["O", 0.9134, 0.449, 0.448], ["O", 0.6682, 0.1643, 0.9797], ["O", 0.4963, 0.9082, 0.8871], ["O", 0.8603, 0.8311, 0.5391], ["O", 0.6322, 0.7157, 0.8317], ["O", 0.5946, 0.1378, 0.6034], ["Ta", 0.6697, 0.1526, 0.4988], ["O", 0.6839, 0.6136, 0.7558], ["Al", 0.3333, 0.7644, 0.5395], ["Al", 0.014, 0.9725, 0.793], ["O", 0.0593, 0.0228, 0.549], ["O", 0.3819, 0.6245, 0.7303], ["Ta", 0.1552, 0.4526, 0.8841], ["O", 0.0111, 0.1253, 0.6747], ["Al", 0.6695, 0.221, 0.9299], ["O", 0.6323, 0.7916, 0.9538], ["O", 0.6151, 0.1339, 0.4428], ["O", 0.009, 0.4801, 0.6852], ["Ta", 0.0985, 0.1117, 0.4984], ["Ta", 0.2537, 0.7337, 0.9351], ["Al", 0.962, 0.8099, 0.7213], ["O", 0.7216, 0.8561, 0.7653], ["O", 0.155, 0.9818, 0.8176], ["O", 0.9975, 0.8607, 0.6083], ["O", 0.7271, 0.4653, 0.8399], ["O", 0.9069, 0.9973, 0.8273], ["O", 0.3476, 0.0617, 0.5881], ["O", 0.7568, 0.2364, 0.5442], ["O", 0.4159, 0.9707, 0.8118], ["O", 0.0083, 0.1042, 0.7625], ["O", 0.8908, 0.9436, 0.7137], ["Ta", 0.3554, 0.6065, 0.7841], ["Ta", 0.3644, 0.9994, 0.9169], ["O", 0.8568, 0.6983, 0.7097], ["O", 0.862, 0.0664, 0.5982], ["Ta", 0.9393, 0.6106, 0.665], ["O", 0.8777, 0.6866, 0.8083], ["O", 0.0728, 0.1363, 0.8847], ["O", 0.2069, 0.717, 0.8001], ["O", 0.9728, 0.403, 0.8904], ["Al", 0.9614, 0.1601, 0.6241], ["O", 0.4926, 0.5978, 0.4576], ["O", 0.0415, 0.5723, 0.7548], ["O", 0.2838, 0.845, 0.8955], ["O", 0.052, 0.7531, 0.6824], ["O", 0.5101, 0.9126, 0.6241], ["O", 0.2212, 0.0682, 0.9504], ["O", 0.2728, 0.9019, 0.7442], ["O", 0.782, 0.3137, 0.9101], ["O", 0.256, 0.1705, 0.6891], ["O", 0.7884, 0.1942, 0.6547], ["O", 0.6063, 0.7685, 0.6899], ["Al", 0.1262, 0.1836, 0.9297], ["O", 0.2469, 0.4431, 0.7022], ["O", 0.029, 0.6361, 0.6188], ["O", 0.9981, 0.2251, 0.9572], ["O", 0.6463, 0.0028, 0.6907], ["O", 0.1162, 0.6188, 0.4499], ["O", 0.2781, 0.7969, 0.4896], ["O", 0.5346, 0.5293, 0.8891], ["Al", 0.2632, 0.2816, 0.7222], ["Al", 0.9069, 0.307, 0.5465], ["Ta", 0.3564, 0.5504, 0.6771], ["O", 0.4239, 0.9661, 0.4534], ["O", 0.44, 0.6564, 0.5388], ["O", 0.2754, 0.397, 0.8528], ["O", 0.4201, 0.6623, 0.95], ["O", 0.8955, 0.7155, 0.9529], ["O", 0.5518, 0.5298, 0.6849], ["Al", 0.0447, 0.2459, 0.7831], ["O", 0.7792, 0.1258, 0.7321], ["Ta", 0.5284, 0.8683, 0.836], ["O", 0.2192, 0.5917, 0.9043], ["O", 0.1921, 0.1859, 0.4606], ["O", 0.5391, 0.1118, 0.5267]]}, "structure_after_r2scan": {"lattice_angstrom": [[11.336, 0.0, 0.0], [0.0, 11.336, 0.0], [0.0, 0.0, 33.704]], "sites_fractional": [["Ga", 0.9564, 0.9546, 0.4205], ["Ga", 0.2802, 0.2634, 0.4219], ["Ga", 0.0333, 0.5176, 0.4177], ["Ga", 0.2269, 0.7261, 0.435], ["Ga", 0.5197, 0.015, 0.4143], ["Ga", 0.719, 0.2396, 0.4146], ["Ga", 0.4571, 0.4835, 0.4172], ["Ga", 0.7719, 0.7215, 0.4195], ["As", 0.1338, 0.3674, 0.3797], ["As", 0.381, 0.1286, 0.3758], ["As", 0.1251, 0.8698, 0.3849], ["As", 0.3564, 0.6333, 0.3799], ["As", 0.6174, 0.387, 0.3775], ["As", 0.8683, 0.1194, 0.3812], ["As", 0.6318, 0.8592, 0.3813], ["As", 0.8916, 0.6182, 0.3735], ["Ga", 0.0005, 0.2489, 0.3382], ["Ga", 0.2481, 0.9988, 0.3384], ["Ga", 0.0079, 0.7558, 0.3359], ["Ga", 0.2463, 0.4992, 0.3365], ["Ga", 0.5014, 0.2531, 0.3346], ["Ga", 0.746, 0.9936, 0.337], ["Ga", 0.4957, 0.7475, 0.3381], ["Ga", 0.7524, 0.501, 0.3353], ["As", 0.125, 0.125, 0.2943], ["As", 0.375, 0.375, 0.2943], ["As", 0.125, 0.625, 0.2943], ["As", 0.375, 0.875, 0.2943], ["As", 0.625, 0.125, 0.2943], ["As", 0.875, 0.375, 0.2943], ["As", 0.625, 0.625, 0.2943], ["As", 0.875, 0.875, 0.2943], ["Ga", 0.0, 0.0, 0.2523], ["Ga", 0.25, 0.25, 0.2523], ["Ga", 0.0, 0.5, 0.2523], ["Ga", 0.25, 0.75, 0.2523], ["Ga", 0.5, 0.0, 0.2523], ["Ga", 0.75, 0.25, 0.2523], ["Ga", 0.5, 0.5, 0.2523], ["Ga", 0.75, 0.75, 0.2523], ["As", 0.125, 0.375, 0.2102], ["As", 0.375, 0.125, 0.2102], ["As", 0.125, 0.875, 0.2102], ["As", 0.375, 0.625, 0.2102], ["As", 0.625, 0.375, 0.2102], ["As", 0.875, 0.125, 0.2102], ["As", 0.625, 0.875, 0.2102], ["As", 0.875, 0.625, 0.2102], ["Ga", 0.0, 0.25, 0.1682], ["Ga", 0.25, 0.0, 0.1682], ["Ga", 0.0, 0.75, 0.1682], ["Ga", 0.25, 0.5, 0.1682], ["Ga", 0.5, 0.25, 0.1682], ["Ga", 0.75, 0.0, 0.1682], ["Ga", 0.5, 0.75, 0.1682], ["Ga", 0.75, 0.5, 0.1682], ["As", 0.125, 0.125, 0.1261], ["As", 0.375, 0.375, 0.1261], ["As", 0.125, 0.625, 0.1261], ["As", 0.375, 0.875, 0.1261], ["As", 0.625, 0.125, 0.1261], ["As", 0.875, 0.375, 0.1261], ["As", 0.625, 0.625, 0.1261], ["As", 0.875, 0.875, 0.1261], ["Ga", 0.0046, 0.9956, 0.0845], ["Ga", 0.2516, 0.248, 0.0833], ["Ga", 0.9973, 0.5036, 0.0842], ["Ga", 0.2506, 0.7514, 0.0831], ["Ga", 0.4976, 0.0013, 0.0835], ["Ga", 0.7436, 0.2546, 0.0861], ["Ga", 0.5054, 0.4974, 0.0837], ["Ga", 0.7486, 0.7525, 0.0816], ["As", 0.1297, 0.3791, 0.0427], ["As", 0.3708, 0.12, 0.0369], ["As", 0.1124, 0.863, 0.0389], ["As", 0.3907, 0.6359, 0.0434], ["As", 0.6112, 0.3563, 0.0415], ["As", 0.8748, 0.1289, 0.0475], ["As", 0.6135, 0.8786, 0.0392], ["As", 0.8781, 0.6254, 0.039], ["Ga", 0.9748, 0.2744, 0.0089], ["Ga", 0.2502, 0.976, 0.9993], ["Ga", 0.0246, 0.7137, 0.9876], ["Ga", 0.2644, 0.506, 0.0057], ["Ga", 0.5039, 0.2051, 0.9863], ["Ga", 0.7353, 0.0275, 0.0063], ["Ga", 0.4889, 0.7593, 0.9868], ["Ga", 0.7507, 0.4795, 0.0065], ["O", 0.1087, 0.7978, 0.9471], ["O", 0.5736, 0.2403, 0.6858], ["O", 0.641, 0.9633, 0.8232], ["Al", 0.6346, 0.8531, 0.6518], ["Al", 0.7376, 0.9388, 0.7292], ["O", 0.3844, 0.3658, 0.4425], ["Al", 0.1702, 0.0896, 0.8492], ["Al", 0.5524, 0.3606, 0.656], ["O", 0.1948, 0.9142, 0.6419], ["Al", 0.7863, 0.8615, 0.4941], ["O", 0.2715, 0.6331, 0.6486], ["Ta", 0.7992, 0.4564, 0.484], ["O", 0.0182, 0.8129, 0.7685], ["O", 0.0163, 0.0138, 0.4666], ["Al", 0.9224, 0.0731, 0.715], ["Ta", 0.7313, 0.2168, 0.6039], ["O", 0.7716, 0.0184, 0.4955], ["O", 0.1616, 0.207, 0.8138], ["Ta", 0.5182, 0.983, 0.5757], ["O", 0.4322, 0.8818, 0.5368], ["O", 0.6597, 0.5018, 0.519], ["O", 0.1677, 0.6166, 0.9806], ["O", 0.3051, 0.0718, 0.8737], ["Al", 0.9081, 0.3278, 0.9344], ["O", 0.4082, 0.7394, 0.8044], ["O", 0.1747, 0.3138, 0.9183], ["O", 0.3466, 0.8604, 0.9676], ["O", 0.8734, 0.3881, 0.9809], ["Ta", 0.2725, 0.8613, 0.7928], ["Ta", 0.0289, 0.641, 0.8007], ["Ta", 0.7773, 0.8155, 0.9392], ["O", 0.6355, 0.5263, 0.9681], ["O", 0.9157, 0.2669, 0.5992], ["O", 0.6835, 0.0817, 0.8992], ["Al", 0.7288, 0.7006, 0.7884], ["Ta", 0.1326, 0.7557, 0.6262], ["O", 0.7946, 0.5222, 0.6617], ["O", 0.736, 0.2999, 0.47], ["O", 0.3681, 0.4288, 0.9714], ["O", 0.784, 0.868, 0.8854], ["O", 0.062, 0.5374, 0.8409], ["O", 0.7792, 0.1841, 0.8392], ["Ta", 0.5814, 0.6345, 0.4998], ["O", 0.7474, 0.6062, 0.4599], ["Ta", 0.6879, 0.5989, 0.6998], ["Al", 0.5881, 0.5349, 0.8413], ["O", 0.0205, 0.2246, 0.5207], ["O", 0.9415, 0.3206, 0.8066], ["O", 0.231, 0.4655, 0.7763], ["O", 0.2329, 0.7955, 0.5757], ["O", 0.6511, 0.786, 0.4954], ["O", 0.6538, 0.353, 0.6163], ["O", 0.3479, 0.2613, 0.7637], ["Ta", 0.8342, 0.3333, 0.8496], ["O", 0.4716, 0.5084, 0.8062], ["O", 0.7685, 0.8109, 0.6286], ["O", 0.8869, 0.4346, 0.53], ["Al", 0.1224, 0.4466, 0.732], ["Ta", 0.4997, 0.4846, 0.942], ["O", 0.4578, 0.0769, 0.9438], ["Al", 0.2688, 0.3214, 0.8016], ["Ta", 0.8358, 0.8865, 0.5841], ["Al", 0.6764, 0.1318, 0.6886], ["O", 0.6811, 0.9263, 0.5659], ["O", 0.5438, 0.3063, 0.9402], ["Ta", 0.763, 0.0139, 0.8562], ["O", 0.4103, 0.4083, 0.6403], ["Al", 0.3555, 0.9315, 0.4927], ["O", 0.8526, 0.844, 0.4461], ["O", 0.1268, 0.1069, 0.6117], ["O", 0.2568, 0.0228, 0.5193], ["O", 0.1103, 0.2935, 0.7415], ["O", 0.8203, 0.9436, 0.9684], ["Al", 0.1679, 0.0614, 0.6612], ["Ta", 0.2026, 0.9804, 0.5782], ["O", 0.9224, 0.443, 0.4489], ["O", 0.664, 0.1506, 0.9781], ["O", 0.4898, 0.8877, 0.8842], ["O", 0.8698, 0.8176, 0.5352], ["O", 0.6229, 0.6927, 0.8294], ["O", 0.6026, 0.1154, 0.6033], ["Ta", 0.6756, 0.1446, 0.4978], ["O", 0.6867, 0.5875, 0.7545], ["Al", 0.3405, 0.7497, 0.5364], ["Al", 0.0068, 0.9545, 0.7916], ["O", 0.0691, 0.0029, 0.5477], ["O", 0.3817, 0.6021, 0.7292], ["Ta", 0.1494, 0.4369, 0.8826], ["O", 0.0133, 0.0978, 0.6737], ["Al", 0.6628, 0.2056, 0.9285], ["O", 0.6257, 0.777, 0.954], ["O", 0.6194, 0.1292, 0.4425], ["O", 0.0344, 0.4661, 0.6876], ["Ta", 0.1092, 0.1038, 0.4979], ["Ta", 0.2474, 0.7189, 0.9351], ["Al", 0.9631, 0.7881, 0.7196], ["O", 0.7101, 0.8316, 0.7629], ["O", 0.1472, 0.9628, 0.8163], ["O", 0.0069, 0.8365, 0.6052], ["O", 0.7183, 0.4446, 0.8378], ["O", 0.8987, 0.9781, 0.8254], ["O", 0.3562, 0.0419, 0.5881], ["O", 0.7631, 0.2239, 0.5448], ["O", 0.4084, 0.95, 0.8092], ["O", 0.0014, 0.0852, 0.7608], ["O", 0.8889, 0.9201, 0.7123], ["Ta", 0.3496, 0.5873, 0.7824], ["Ta", 0.3572, 0.9815, 0.9164], ["O", 0.8594, 0.6768, 0.7076], ["O", 0.8699, 0.0444, 0.5975], ["Ta", 0.9508, 0.5843, 0.6658], ["O", 0.8692, 0.6715, 0.8079], ["O", 0.0645, 0.114, 0.8839], ["O", 0.2023, 0.6961, 0.7983], ["O", 0.9685, 0.3851, 0.8887], ["Al", 0.9699, 0.1367, 0.623], ["O", 0.5068, 0.5935, 0.4543], ["O", 0.0305, 0.5541, 0.7557], ["O", 0.277, 0.8265, 0.8939], ["O", 0.0562, 0.7335, 0.6811], ["O", 0.5194, 0.8822, 0.6195], ["O", 0.2167, 0.0527, 0.9489], ["O", 0.2631, 0.8839, 0.7424], ["O", 0.7783, 0.2958, 0.9084], ["O", 0.2582, 0.1435, 0.6892], ["O", 0.792, 0.1701, 0.6549], ["O", 0.6151, 0.7341, 0.6846], ["Al", 0.1203, 0.166, 0.9283], ["O", 0.257, 0.4141, 0.7013], ["O", 0.0356, 0.6125, 0.6186], ["O", 0.9965, 0.215, 0.9563], ["O", 0.6497, 0.9718, 0.6864], ["O", 0.1196, 0.617, 0.4477], ["O", 0.284, 0.7876, 0.4876], ["O", 0.5252, 0.5118, 0.8875], ["Al", 0.2638, 0.2561, 0.7216], ["Al", 0.9129, 0.2936, 0.5474], ["Ta", 0.3604, 0.5228, 0.6754], ["O", 0.424, 0.9616, 0.4511], ["O", 0.45, 0.6454, 0.5353], ["O", 0.2676, 0.392, 0.8479], ["O", 0.4146, 0.6477, 0.9487], ["O", 0.8889, 0.703, 0.9515], ["O", 0.5544, 0.4991, 0.6847], ["Al", 0.0391, 0.2263, 0.7819], ["O", 0.7723, 0.0985, 0.7302], ["Ta", 0.523, 0.85, 0.8336], ["O", 0.2105, 0.5744, 0.9041], ["O", 0.2006, 0.184, 0.4615], ["O", 0.5482, 0.0962, 0.5262]]}, "definitions": "The barrier for holes is the channel's valence edge less the insulator's, and that for electrons is the insulator's conduction edge less the channel's. By our own rule, the glass's valence edge passes over one filled level for every 20 anions, which in oxides usually puts it 0.2 to 0.7 eV under the highest, and with nitrogen can put it further. Its conduction edge passes over up to as many empty levels that are spread over fewer than ten atoms.", "run_times": ["r²SCAN and HSE06 on the channel's crystal in our DFT code (8 atoms): 46 s on 16 vCPUs (Intel Xeon).", "melt, quench and vibrations of the glass with PET-MAD, 6 runs (108 atoms): 1,697 to 1,790 s each on 4 vCPUs (AMD EPYC).", "r²SCAN relaxation of the glass in our DFT code, 6 runs (108 atoms): 125 to 575 s each on 16 vCPUs (AMD EPYC).", "levels of the glass in our DFT code, once with HSE06 and twice with dielectric-dependent PBE0, 6 runs (108 atoms): 189 to 618 s each on 16 vCPUs (AMD EPYC, Intel Xeon).", "melt and quench of the insulator on the channel with PET-MAD, 10 runs (238 atoms): 614 to 1,431 s each on 16 vCPUs (AMD EPYC, Intel Xeon).", "r²SCAN relaxation of the stack in our DFT code, 10 runs (238 atoms): 242 to 661 s each on 16 vCPUs (AMD EPYC, Intel Xeon)."]}